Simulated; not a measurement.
{"title": "A matched pair for the selective deposition of Mo: MoOF₄, with no inhibitor, on Co(0001) and on SiO₂", "precursor": "MoOF₄ [tetrafluorooxomolybdenum]", "co-reactant": "H₂ [hydrogen]", "series": ["Selective deposition: MoOF₄ [tetrafluorooxomolybdenum], with no inhibitor, on two surfaces. The first is each member in turn, and the second is amorphous SiO₂ with 4.1 OH per nm²", "Selective deposition: each precursor, with no inhibitor, on two surfaces. The first is bare Co(0001), and the second is amorphous SiO₂ with 4.1 OH per nm²"], "method": "Plane-wave PAW DFT, on periodic slabs. Learned potentials quenched any glass and proposed the poses and paths, and r²SCAN+rVV10 refined the lowest, so it gives the structures, bond lengths and charges. The other functionals' energies are single points on those structures, with hybrids only where the slab has a gap. A lower pose or path may exist, and only a few sorts of first reaction were searched.", "known_errors": "Such calculations failed our test of whether they predict a measured selectivity. A kinetic rule, which we fixed beforehand, turned their energies into a call of growth on one surface, on the other, or with no selectivity. It was right for 22 of 50 published cases (44%), where always saying “no selectivity” is right for 25. Of the 25 selective cases it got 6 and had 3 backwards, and it called 9 of the other 25 selective. Where all the functionals agreed it was right for 19 of 38. On 24 further cases it got 11, as does that same guess. This tests the slabs, the energies and that rule together, and says nothing of any one energy's accuracy. The simpler comparisons of rates that are given here weren't tested themselves, and neither they nor the methods' agreement should be read as a forecast of whether or where a film grows. Each surface is one small, ideal patch, which is taken to stay as it is. A rate is that of the most reactive site that was found, however scarce, so a face with few such sites can seem as reactive as one with many. Steps, grain boundaries, dirt, later reactions, the precursor's decomposition in the gas and the growth of nuclei are left out, so a ratio of first steps' rates isn't a film's selectivity. This method's transition states missed our check against measurements: r²SCAN+rVV10 put 18 of 19, mostly of small molecules on silicon and metals, lower against the gas than experiments do, and was off by 0.38 eV on average (76% of their mean size, or 3.7 decades in a rate at 250 °C), and rev-vdW-DF2 by 0.30 eV (59%). A second check judged r²SCAN+rVV10's mean errors by pass marks that we fixed beforehand. Its measurements are mostly of small molecules, and its desorptions mostly of weakly bound ones, near 200 K. The 55 free-energy barriers to desorption from metals were 22% off, mostly too high, which passes, but is no better than guessing one value for all (rev-vdW-DF2 was 30% off, mostly too low, and misses). Without Au and Ag r²SCAN+rVV10's error is 32%, which would miss. The 31 on bare oxides and graphite were 18% off, which passes (rev-vdW-DF2 was 29% off, and misses). The 20 prefactors of desorption were 1.5 decades off, mostly too high, which only just passes, but is no better than guessing one value for all. The 16 free-energy barriers to a first reaction on metals were 26% off, mostly too low, which misses (rev-vdW-DF2 was 26% off, mostly too low, and misses). The 14 free-energy barriers to a layer's decomposition on metals were 51% off, mostly too high, which misses, and is no better than guessing one value for all (rev-vdW-DF2 was 50% off, and misses). The worst was four times too high, in a perfect layer that left its fragments no free site, and 3 more layers gave no value. The 10 chances that a precursor reacts at a collision were 4.2 decades off, too high in 8, which misses, and is no better than guessing one value for all (rev-vdW-DF2 was 4.0 decades off, too high in 8, and misses). About half of those references are our estimates from the dose that saturates a face, whereas the calculation is for its best site. The 12 chances that H₂ or CH₄ reacts at a collision with a metal were 1.6 decades off, too high in 12, which passes (rev-vdW-DF2 was 1.0 decades off, too high in 10, and passes). The 43 full layers' densities were 27% off, which misses. On metals the outcome was right for 42 of 43 molecules that react on heating, and 18 of 27 that leave whole, which misses. Another 5 of its slowest cases hadn't ended. No rate was checked for a precursor of Mo, Ru or Hf, on a native oxide, or for any precursor on a layer. The SiO₂ slab isn't in its lowest form. The values here count from the slab as it was prepared, unless they say otherwise.", "definitions": "Energies are electronic ones, in eV, with no zero-point term. A binding energy, a top and a reaction energy count from the surface and the molecule apart, and are negative where they lie lower. A reaction's top is its highest saddle, or what stands in for one, and its products may lie higher still. Its barrier is that top above the whole molecule's bound state, as it's given. No barrier was searched between that state and the gas or a path's start, so the desorption barrier is taken as the binding's size. A reaction's values are those of the site where its path was followed, and its product may lie lower at another. A table of the fastest reaction's rates takes each method's own fastest at each temperature. A star marks what is bound to the surface, and ·H a molecule or ligand that has taken up a hydrogen.", "rates": {"about": "Rates are by transition-state theory, from each named method's energies on r²SCAN+rVV10's structures, with a value for each temperature. The spread is the range of the methods' logarithms. rev-vdW-DF2 and optB88-vdW are close kin, so their agreement shows little. Gases are ideal, with their translation, rigid rotation, symmetry number and spin. Calculated vibrations are r²SCAN+rVV10's harmonic ones, of the whole molecule and of the surface's light atoms that it engages. A small imaginary one counts as real, and any under 50 cm⁻¹ is raised to that. Estimated vibrations come from a rule of ours, which turns a gas's rigid motions into soft vibrations and is fitted to calculated ones, so their prefactors are only typical ones. On 919 calculated states, most of them outside that fit, it misses the free energy's thermal part by 12% on average (about 13-fold in a rate at 280 °C), and by far more with bulky ligands, so it's shifted to match a like calculated state where there is one. Where H₂ meets a precursor's fragment, the estimate for a top or an added product is instead the median of the like calculated ones, which misses those by 7% on average. Every site is taken to cover 0.2 nm², to match the calculated one, to ignore its neighbours and to trap each molecule that strikes it while it's empty. Desorption follows from that by detailed balance. “At once” marks a constant over kT/h, about 10¹³ s⁻¹, where this theory fails and no spread is given. A reaction's rate is how fast an unreacted site is converted for good, if that were its only reaction. A product can fall back until its by-product leaves, or until a further step uses it up, which is assumed to take a second. Only the time that a site spends unreacted is counted, so a rate can exceed that step's. A reaction with no barrier, whose product lies below the bound molecule, is taken straight from the gas, with no wait as that molecule, so its rate is an upper limit. An H atom that splits off an arriving molecule on a metal is assumed not to return. The rate includes the wait for a molecule, so it can't exceed the collisions, and methods that all reach that limit may still differ on the barrier. Tunnelling, other conformers and a weakly bound molecule's free gliding are left out, so the spread isn't the whole error. These are single steps on an ideal face, and not rates of growth.", "celsius": [250, 400, 550], "pressures_Pa": {"co-reactant": 100}}, "surfaces": {"Co(0001)": {"is": "bare Co(0001)", "work_function_eV": {"r²SCAN+rVV10": 5.11}}, "SiO₂": {"is": "amorphous SiO₂ with 4.1 OH per nm²", "note": "This is one patch of 1.5 nm² of one glass, whose sites differ from each other and from other patches'. It has strained small rings, and hollows about 5 Å deep.", "slab's_band_edges_from_the_vacuum_eV": {"r²SCAN+rVV10": {"highest_filled": -8.15, "lowest_empty": -1.93}, "HSE06-D3(BJ)": {"highest_filled": -9.09, "lowest_empty": -1.75}}}}, "precursor_on_the_clean_surfaces": {"Co(0001)": {"cell": "0.84 nm², 64 atoms before the gas, 3×3 k-points and 570 eV", "doubts": ["Some of these results are doubtful; see the notes after them."], "whole_molecule": {"held_by": "4 bonds between its Mo and the face's Co, 3 bonds between its O and the face's Co and 3 bonds between its F and the face's Co", "shortest_distances_Å": {"its Mo to the face's Co": 2.36, "its O to the face's Co": 1.94, "its F to the face's Co": 2.03}, "its_most_stretched_bond": "Mo–O, by 23%", "bader_charge_of_the_bound_molecule_e": -1.52, "binding_energy_eV": {"r²SCAN+rVV10": -1.82, "rev-vdW-DF2": -1.09, "optB88-vdW": -1.2, "spread": "0.73 eV (40%)"}, "vibrations": "calculated", "desorption": {"log10_prefactor_per_second_at_400_C": 16.8, "log10_rate_constant_per_second": {"r²SCAN+rVV10": [0.3, 4.0, 6.3], "rev-vdW-DF2": [7.3, 9.5, 10.8], "optB88-vdW": [6.2, 8.6, 10.1], "spread": [7.0, 5.5, 4.5]}}}, "fastest_reaction_by_r²SCAN+rVV10_at_400_C": {"equation": "MoOF₄ → MoOF₃* + F*", "doubts": ["Some of these results are doubtful; see the notes after them."], "sort": "scission of its Mo–F bond", "bader_charge_of_the_gas's_atoms_at_its_end_e": -1.48, "reaction_energy_eV": {"r²SCAN+rVV10": -2.24, "rev-vdW-DF2": -1.52, "optB88-vdW": -1.62, "spread": "0.72 eV (32%)"}, "vibrations": "calculated", "notes_on_the_results": {"doubts": ["No barrier was found on the path to its product. By r²SCAN+rVV10 at 400 °C its product mostly falls back, so its rate rests on the assumed further step, and would be higher if that is quicker, as when its parts move apart on the metal or one of them desorbs.", "Its reaction energy is that of a lower form of the product, to which no way was calculated."]}}, "other_reactions": [{"equation": "MoOF₄ → MoF₄* + O*", "doubts": ["Some of these results are doubtful; see the notes after them."], "r²SCAN+rVV10": {"reaction_energy_eV": -1.64}, "notes_on_the_results": {"doubts": ["At 400 °C its product mostly falls back.", "One of its bonds parts where no saddle was located, so its saddle is that of another stage."]}}], "notes_on_the_results": {"doubts": ["The bound molecule has a bond far longer than in the gas (Mo–O, by 23%), so it's only loosely called whole."]}}, "SiO₂": {"cell": "1.45 nm², 101 atoms before the gas, 1×1 k-points and 570 eV", "whole_molecule": {"held_by": "1 bond between its Mo and the face's O and 1 hydrogen bond between its F and the face's H", "shortest_distances_Å": {"its Mo to the face's O": 2.35, "its F to the face's H": 1.87}, "its_most_stretched_bond": "Mo–F, by 3%", "bader_charge_of_the_bound_molecule_e": -0.07, "binding_energy_eV": {"r²SCAN+rVV10": -1.06, "rev-vdW-DF2": -0.86, "optB88-vdW": -0.98, "HSE06-D3(BJ)": -0.99, "ωB97M-V": -1.02, "spread": "0.20 eV (19%)"}, "vibrations": "calculated", "desorption": {"log10_prefactor_per_second_at_400_C": 17.1, "log10_rate_constant_per_second": {"r²SCAN+rVV10": [8.1, 10.2, 11.4], "rev-vdW-DF2": [10.1, 11.7, 12.7], "optB88-vdW": [8.9, 10.7, 11.9], "HSE06-D3(BJ)": [8.8, 10.7, 11.8], "ωB97M-V": [8.5, 10.4, 11.6], "spread": [2.0, 1.5, 1.3]}}}, "fastest_reaction_by_r²SCAN+rVV10_at_400_C": {"equation": "O–H* + MoOF₄ → O–MoOF₃* + HF", "sort": "exchange of its F with the face's O–H", "lengths_at_its_top_Å": {"O–H, parting": 1.03, "H–F, forming": 1.41, "Mo–O, forming": 2.06}, "reaction_energy_with_the_by_product_in_the_gas_eV": {"r²SCAN+rVV10": -0.51, "rev-vdW-DF2": -0.34, "optB88-vdW": -0.46, "HSE06-D3(BJ)": -0.55, "ωB97M-V": -0.55, "spread": "0.21 eV (41%)"}, "desorption_barrier_of_the_by_product_eV": {"r²SCAN+rVV10": 0.29, "rev-vdW-DF2": 0.25, "optB88-vdW": 0.25, "HSE06-D3(BJ)": 0.2, "ωB97M-V": 0.18, "spread": "0.11 eV (38%)"}, "vibrations": "calculated", "log10_prefactor_per_second_at_400_C": 12.5}, "other_reactions": [{"equation": "O–H* + MoOF₄ → O–MoF₄(OH)*", "r²SCAN+rVV10": {"reaction_energy_eV": -0.4}, "notes_on_the_results": {"doubts": ["At 400 °C its product mostly falls back."]}}, {"equation": "MoOF₄ → MoOF₃* + F*, opening one of the face's Si–O bonds", "r²SCAN+rVV10": {"reaction_energy_eV": -1.48}, "notes_on_the_results": {"doubts": ["At 400 °C its product mostly falls back."]}}]}}, "co_reactant_on_the_clean_surface": {"Co(0001)": {"cell": "0.84 nm², 64 atoms before the gas, 3×3 k-points and 510 eV", "whole_molecule": {"held_by": "2 bonds between its H and the face's Co", "shortest_distances_Å": {"its H to the face's Co": 1.62}, "its_most_stretched_bond": "H–H, by 18%", "bader_charge_of_the_bound_molecule_e": -0.08, "binding_energy_eV": {"r²SCAN+rVV10": -0.34, "rev-vdW-DF2": -0.27, "optB88-vdW": -0.21, "spread": "0.13 eV (38%)"}, "vibrations": "calculated", "desorption": {"log10_prefactor_per_second_at_400_C": 14.0, "log10_rate_constant_per_second": {"r²SCAN+rVV10": [11.4, 12.0, 12.4], "rev-vdW-DF2": [12.1, 12.5, 12.8], "optB88-vdW": [12.7, 13.0, 13.2], "spread": [1.3, 1.0, 0.8]}}}, "fastest_reaction_by_r²SCAN+rVV10_at_400_C": {"equation": "H₂ → H* + H*", "doubts": ["Some of these results are doubtful; see the notes after them."], "sort": "scission of its H–H bond", "lengths_at_its_top_Å": {"H–H, parting": 1.14}, "bader_charge_of_the_gas's_atoms_at_its_end_e": -0.71, "barrier_eV": {"r²SCAN+rVV10": 0.06, "rev-vdW-DF2": 0.06, "optB88-vdW": 0.09, "spread": "0.03 eV"}, "top_eV": {"r²SCAN+rVV10": -0.27, "rev-vdW-DF2": -0.21, "optB88-vdW": -0.11, "spread": "0.16 eV (59%)"}, "reaction_energy_eV": {"r²SCAN+rVV10": -1.28, "rev-vdW-DF2": -0.98, "optB88-vdW": -0.89, "spread": "0.39 eV (30%)"}, "vibrations": "calculated", "notes_on_the_results": {"doubts": ["By r²SCAN+rVV10 at 400 °C its H could return within a second, so its rate holds only if that H is carried off."]}}, "log10_rate_of_the_fastest_reaction_per_site_per_second": {"r²SCAN+rVV10": [6.2, 6.1, 6.0], "rev-vdW-DF2": [6.2, 6.1, 6.0], "optB88-vdW": [6.0, 5.8, 5.7], "spread": [0.2, 0.3, 0.3]}}}, "co_reactant_on_what_the_precursor_leaves_at_250_C": {"SiO₂": {"cell": "1.45 nm², 105 atoms before the gas, 1×1 k-points and 570 eV", "whole_molecule": {"held_by": "no bond or hydrogen bond, going by distances", "shortest_distances_Å": {"its H to the face's Si": 3.41}, "bader_charge_of_the_bound_molecule_e": 0.0, "binding_energy_eV": {"r²SCAN+rVV10": -0.09, "rev-vdW-DF2": -0.11, "optB88-vdW": -0.15, "HSE06-D3(BJ)": -0.12, "ωB97M-V": -0.11, "spread": "0.06 eV"}, "vibrations": "calculated", "desorption": {"log10_prefactor_per_second_at_400_C": 12.0, "log10_rate_constant_per_second": {"r²SCAN+rVV10": [12.2, 12.2, 12.1], "rev-vdW-DF2": [12.1, 12.1, 12.0], "optB88-vdW": [11.6, 11.7, 11.8], "HSE06-D3(BJ)": [11.9, 12.0, 12.0], "ωB97M-V": [12.0, 12.1, 12.0], "spread": [0.6, 0.3]}}}, "fastest_reaction_by_r²SCAN+rVV10_at_400_C": {"equation": "MoOF₃* + H₂ → MoHOF₂* + HF", "sort": "transfer of its hydrogen to the fragment's F", "lengths_at_its_top_Å": {"H–H, parting": 0.94, "H–F, forming": 1.21, "Mo–H, forming": 1.88}, "barrier_eV": {"r²SCAN+rVV10": 1.71, "rev-vdW-DF2": 1.74, "optB88-vdW": 1.83, "HSE06-D3(BJ)": 1.79, "ωB97M-V": 1.84, "spread": "0.13 eV (8%)"}, "top_eV": {"r²SCAN+rVV10": 1.61, "rev-vdW-DF2": 1.63, "optB88-vdW": 1.68, "HSE06-D3(BJ)": 1.67, "ωB97M-V": 1.73, "spread": "0.12 eV (7%)"}, "reaction_energy_with_the_by_product_in_the_gas_eV": {"r²SCAN+rVV10": 1.4, "rev-vdW-DF2": 1.32, "optB88-vdW": 1.38, "HSE06-D3(BJ)": 1.09, "ωB97M-V": 1.11, "spread": "0.31 eV (22%)"}, "desorption_barrier_of_the_by_product_eV": {"r²SCAN+rVV10": 0.21, "rev-vdW-DF2": 0.08, "optB88-vdW": 0.09, "HSE06-D3(BJ)": 0.02, "ωB97M-V": 0.12, "spread": "0.19 eV (90%)"}, "vibrations": "calculated", "log10_prefactor_per_second_at_400_C": 9.5}, "log10_rate_of_the_fastest_reaction_per_site_per_second": {"r²SCAN+rVV10": [-12.6, -9.1, -6.8], "rev-vdW-DF2": [-12.8, -9.2, -6.9], "optB88-vdW": [-13.3, -9.6, -7.2], "HSE06-D3(BJ)": [-13.2, -9.5, -7.2], "ωB97M-V": [-13.8, -9.9, -7.5], "spread": [1.2, 0.8, 0.7]}, "other_reactions": [{"equation": "MoOF₃* + H₂ → MoHF₃(OH)*", "r²SCAN+rVV10": {"top_eV": 2.19, "reaction_energy_eV": 1.19}, "notes_on_the_results": {"doubts": ["At 400 °C its product mostly falls back."]}}]}}, "run_times": {"about": "Measured hours of all the calculations that this pair draws on, most of which other records share. A card is a GPU.", "programs": ["dft", "dft", "PET-MAD-S 1.6.0", "PET-OMat-S 1.0.0", "simple-dftd3 1.7"], "r²SCAN+rVV10": {"core_hours": 861.4}, "rev-vdW-DF2": {"core_hours": 22.57}, "optB88-vdW": {"core_hours": 32.84}, "HSE06-D3(BJ)": {"core_hours": 3.21, "card_hours": 0.07}, "ωB97M-V": {"core_hours": 12.84, "card_hours": 0.14}, "searches, and other runs": {"core_hours": 216.21, "card_hours": 0.13}}}